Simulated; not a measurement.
{"formula": "BaCuTiS3", "space_group": "Cmcm", "property": "relaxed structure and formation energy", "method": {"name": "r²SCAN", "program": "dft", "known_error": "On compounds other than oxides and halides in our tests, it missed measured formation enthalpies by 0.06 eV per atom and volumes by 1.6% on average. Its competing phases and elements may have used any of our builds. Put on one zero, their energies agreed within 0.13 meV per atom in nine of ten, but about one magnetic run in fifty ended in another state."}, "notes": ["A learned potential took the relaxation's first steps, and DFT finished it. No distortion of lower symmetry was looked for, except any that an order of spins or orbitals brings, so the crystal may be unstable against one.", "The hull is built from a list of measured and predicted phases of these elements, in the same method. Most of those were relaxed by a learned potential and then loosely by DFT, which in a few left the potential's cell as it was.", "In our tests the cohesive energies of 22 transition metals missed by 0.4 eV per atom on average, and a compound carries its elements' errors in proportion.", "A label such as S1 counts that element's sites, in the structure's order.", "The formation energy is relative to bcc Ba, fcc Cu, ω-Ti (lower in r²SCAN than its usual form) and orthorhombic S₈.", "Our list of phases has no other structure of this formula, so none was compared.", "r²SCAN can choose the wrong magnetic order, or give one to a crystal that really has none."], "caution": "Some of these results are doubtful; see the notes after them.", "structure": {"cell": {"a": 3.868, "b": 13.357, "c": 9.533}, "sites": [["Ba", "4c", 0, 0.251, 0.25], ["Cu", "4c", 0, 0.5306, 0.25], ["Ti", "4a", 0, 0, 0], ["S", "4c", 0, 0.9366, 0.25], ["S", "8f", 0, 0.3767, 0.5497]], "relaxed_in": "r²SCAN", "before_relaxation": {"source": "a calculated one from the Alexandria database", "space_group": "Cmcm", "cell": {"a": 3.855, "b": 13.477, "c": 9.564}, "sites": [["Ba", "4c", 0, 0.2499, 0.25], ["Cu", "4c", 0, 0.5297, 0.25], ["Ti", "4a", 0, 0, 0], ["S", "4c", 0, 0.9352, 0.25], ["S", "8f", 0, 0.3774, 0.5494]]}}, "values": {"formation_energy_eV_per_atom": -1.591, "energy_above_hull_meV_per_atom": 44, "cohesive_energy_eV_per_atom": 4.84, "band_gap_eV": 0.34, "gap_is_direct": false, "least_direct_gap_eV": 0.41, "density_g_per_cm3": 4.65, "volume_Å3_per_atom": 20.52, "magnetic_order": "ferromagnetic", "kind_of_order_is_decided_in_this_method": false, "net_moment_μB_per_formula_unit": 1.0, "dimensions_of_bonding": 3, "is_polar": false, "nearest_neighbours_Å": {"Cu–S": 2.28, "Ti–S": 2.53, "Ba–S": 3.14}, "neighbours": {"Ba": "8 S (2 at 3.14, 4 at 3.21 and 2 at 3.31 Å)", "Cu": "4 S (2 at 2.28 and 2 at 2.31 Å) and 4 Ti at 3.10 Å [CuS₄ tetrahedron, angles 107 to 114°]", "Ti": "6 S (2 at 2.53 and 4 at 2.58 Å) and 4 Cu at 3.10 Å [TiS₆ octahedron, angles 83 to 97°]", "S1": "2 Cu at 2.31 Å, 2 Ti at 2.53 Å and 2 Ba at 3.14 Å", "S2": "1 Cu at 2.28 Å, 2 Ti at 2.58 Å and 3 Ba (2 at 3.21 and 1 at 3.31 Å)"}, "shortest_distances_of_other_pairs_Å": {"Ba–Cu": 3.52, "Ba–Ba": 3.87, "Cu–Cu": 3.87, "Ti–Ti": 3.87}, "lowest_mixture_of_other_formulas": [{"formula": "Ba2TiS4", "space_group": "Pnma", "share_of_atoms": 0.583, "formation_energy_eV_per_atom": -2.123, "structure_is_from": "the Materials Project"}, {"formula": "CuTi2S4", "space_group": "Fd-3m", "share_of_atoms": 0.292, "formation_energy_eV_per_atom": -1.359, "structure_is_from": "the Materials Project"}, {"formula": "Cu", "share_of_atoms": 0.125}], "energy_above_that_mixture_meV_per_atom": 44}, "notes_on_the_results": {"notes": ["Another state ties with parallel spins, which are shown by convention.", "Through its 8 S, Ba shares faces with 2 Ba, edges with 4 Ba, 3 Cu and 6 Ti, and corners with 4 Cu and 4 Ti. Through its 4 S, Cu shares edges with 3 Ba and 4 Ti, and corners with 4 Ba and 2 Cu (Cu–S–Cu 114°). Through its 6 S, Ti shares edges with 6 Ba, 4 Cu and 2 Ti, and corners with 4 Ba and 2 Ti (Ti–S–Ti 141°).", "The magnetic order is undecided, since the lowest states are too close to rank with confidence.", "The band gap is indirect, from a point near k = (0.22, 1, 0) to a point near k = (0.53, 0, 0). Both edges of the gap belong to the majority spin. The least direct gap within one spin lies at a point near k = (0.43, 1, 0). Here k is in the reciprocal axes of the conventional cell.", "Without a U, the gap in r²SCAN of a compound with moments on an open d shell can be several times too narrow."]}, "run_times": {"relaxation_and_ground_state": ["The learned potential PET-MAD, first guess at the structure, which DFT may not use (12 atoms): 19 s on 4 vCPUs (AMD EPYC).", "r²SCAN single point, 7 runs (12 atoms): from 8 s (81 k-points, light settings) to 32 s (160 k-points, spin-polarised) on 4 vCPUs (AMD EPYC), summing to 1.9 min.", "r²SCAN single point, 10 runs (spin-polarised): from 13 s to 60 s (both of those: 24 atoms, 40 k-points, light settings) on 16 vCPUs, summing to 3.9 min.", "r²SCAN relaxation, 2 runs (spin-polarised): 23 s (12 atoms, 96 k-points, 6 steps) and 26 s (24 atoms, 40 k-points, 4 steps) on 16 vCPUs (AMD EPYC).", "r²SCAN single point with band energies, 3 runs (12 atoms, 192 k-points, spin-polarised): from 13 s (bands at 11 k-points) to 30 s (bands at 120 k-points) on 16 vCPUs (AMD EPYC), summing to 60 s.", "Together these used 1.7 vCPU-hours."]}}